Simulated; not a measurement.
{"formula": "CuGa2AsTe2", "space_group": "I-4m2", "property": "large polarons", "method": {"name": "r²SCAN+rVV10, by Fröhlich's model and Feynman's solution of it, from the band masses, the Born charges and the vibrations at Γ, with the response to a field in r²SCAN", "program": "dft", "known_error": "In our tests on six simple semiconductors and halides, the electrons' coupling lay within 20% of the value that follows from measurements in five (listed by Devreese, arXiv:cond-mat/0004497) and was half of it in CuCl (whose measured phonon we took from memory), and holes, edges of d or f bands and compounds of Pb, Bi or Po weren't tested."}, "notes": ["Spin–orbit coupling is left out. Where the edge is made of the p, d or f levels of As or Te, it can change a mass severalfold, and the other values change with the mass.", "Masses are in electron masses, at the polar phonons' energy from each band edge, and α is the Fröhlich coupling. The model leaves out short-range forces, which can trap a carrier whatever its α.", "Here k is in the reciprocal vectors of the cell that is given.", "The remaining notes are on the crystal's structure and ground state.", "The ground state's two gaps alone don't show whether spin–orbit coupling has inverted the bands.", "r²SCAN+rVV10 puts Cu's and Ag's filled d levels too high, so such a compound's gap is typically 0.6 to 1.1 eV too narrow, and can close.", "With spin–orbit coupling a gap in r²SCAN+rVV10 is usually too narrow, unless the bands are inverted, so it needn't be nearer the real one than the gap without."], "caution": "Some of these results are doubtful; see the notes after them.", "values": {"electron_frohlich_coupling": 0.052, "electron_polaron_binding_meV": 1.5, "electron_polaron_mass_m_e": 0.052, "hole_frohlich_coupling": 0.127, "hole_polaron_binding_meV": 3.6, "hole_polaron_mass_m_e": 0.31, "mean_longitudinal_polar_phonon_meV": 28}, "structure": {"cell": {"a": 4.14, "c": 17.763}, "sites": [["Cu", "2a", 0, 0, 0], ["Ga", "4e", 0, 0, 0.3266], ["As", "2c", 0, 0.5, 0.25], ["Te", "4f", 0, 0.5, 0.582]], "relaxed_in": "r²SCAN+rVV10", "starting_structure": "a calculated one, made by putting other elements into a structure from the Materials Project or the Crystallography Open Database and relaxing it with the learned potential PET-OMat"}, "ground_state": {"method": "r²SCAN+rVV10", "program": "dft", "energy_above_hull_meV_per_atom": 17, "magnetic_order": "none"}, "notes_on_the_results": {"notes": ["ε∞ is 12.36 and ε₀ is 14.2, and 1/ε∞ − 1/ε₀, as a mean over directions, is 0.0103. The longitudinal polar modes that screen most lie between 25 and 32 meV.", "Electrons, at Γ: the conductivity mass is 0.052, and α uses ⟨√m⟩² = 0.052. Summed over the polar modes, α is 0.05, and with a mean phonon of 28 meV the length √(ħ/2mω) is 51.3 Å. The polaron is bound by 1.5 meV, and its mass is 0.052. Another valley at a point near k = (0.36, 0, 1), 0.15 eV further from the gap, is left out.", "Holes, at Γ: the conductivity mass is 0.31, and α uses ⟨√m⟩² = 0.31, over 2 bands. Summed over the polar modes, α is 0.13, and with a mean phonon of 28 meV the length √(ħ/2mω) is 21.0 Å. The polaron is bound by 3.6 meV, and its mass is 0.31. With the band's anisotropy, the coupling is taken to add to the polaron's mass as α = 0.15 would in a round band. By direction and band, the masses run from about 0.047 to 1.9 or more, so one mass stands for them only roughly.", "With so narrow a calculated gap, ε∞ and a light band's mass can be far off, and the polarons' values with them.", "Spin–orbit coupling may invert the bands, and these values, which leave it out, could then be far off."]}, "run_times": {"this_property": ["r²SCAN+rVV10 finite-difference Γ-point phonons with their ground state (6 atoms, 243 k-points): 95 s on 16 vCPUs (AMD EPYC).", "r²SCAN DFPT permittivity and Born charges with their ground state (6 atoms, 243 k-points, 1,176-point non-uniform k-mesh for the field's response in a reduced basis): 2.6 min on 16 vCPUs (AMD EPYC).", "r²SCAN+rVV10 single point with band energies, 4 runs (6 atoms, 144 k-points): from 17 s (bands at 13 k-points) to 23 s (bands at 49 k-points) on 4 vCPUs, summing to 79 s.", "Together these used 72 vCPU-minutes."]}}